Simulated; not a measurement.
{"film": "amorphous In–Ga–Zn oxide (In:Ga:Zn = 2:1:1)", "defect": "one added H", "method": "Plane-wave PAW DFT in VASP 6.6.1, with the potentials In_d, Ga_d_GW, Zn, O and H, at 450 eV, in a periodic amorphous cell of about 72 metal atoms, made self-consistent at the one k-point (¼, ¼, ¼). Each run begins with a rough one in PBEsol, which in a charged cell gives a BRMIX warning, as it starts from neutral atoms. Every run is a single point at a structure that r²SCAN relaxed in our DFT code, in a cell that a learned potential had quenched. A defect's structure is a minimum from a search about one site. It needn't be the lowest there, nor its charge the stable one. The cell has one defect for about 100 O, and a uniform background cancels any charge. Its O are matched to the perfect film's by the least movement, which also names any vacant site, and a distance from the defect is from the nearest of that site and its H. r²SCAN and LAK are meta-GGAs, and HSE06 is a screened hybrid. A quadrupole coupling, as NMR sees it, is C_Q = eQV_zz/h, where V_zz is the largest principal value in size of the electric field gradient at the nucleus, with the atoms at rest and no spin. η is that tensor's asymmetry, from 0 to 1, and near 1 the sign of C_Q means little. Q is 2.85783 for ²H, −25.58 for ¹⁷O, 772 for ¹¹⁵In, 107 for ⁷¹Ga and 122 for ⁶⁷Zn, in mb (Pyykkö, Mol. Phys. 116, 1328, 2018), the last good to 8%. The cores are frozen, so their polarisation is left out. The atoms described are any H, any hydroxyl's O, the nearest metal to any H on metal and, where electrons are trapped, the nearby metal or pair of metals whose spheres gain most s electrons in r²SCAN. Beside an H, those must also match the metals that hold the electrons in our DFT code. If that leaves no O or no metal, the most changed one is added, which is that within 4 Å whose 1s level the defect moves most, up or down. In, Ga and Zn count as bonded to O within 2.65, 2.35 and 2.5 Å, and to H within 2.45, 2.2 and 2.25, and H to O within 1.3.", "film's_making": "The film is modelled by 8 cubic, periodic and stoichiometric cells of 171 atoms, with no surface and no hydrogen of their own. A learned potential cooled each from a melt, at 10 K/ps from 1,900 to 700 K, at no pressure. r²SCAN relaxed the cells to zero pressure, though a cube keeps a shear stress of about 1 GPa, and aged them: it put a vacancy (neutral, and +2) or a proton at each O, or a hydride beside each metal atom, relaxed, undid that and relaxed again, and kept any form that was over 0.04 eV lower with no O–O or metal–metal bond. A wider search can still find lower ones. A sputtered or ALD film isn't made so, and its structure may differ.", "known_errors": "Against PySCF's r²SCAN with all electrons in 11 small molecules, the gradients at In, Ga and Zn were on average 10 to 12% too small with the usual potentials, and 2 to 4% with semicore ones, which free the next s and p shells. With either they were about 4% too small at O, and 3% too large at H. In four cells of amorphous InGaZnO₄, semicore potentials raised In's by 10%, Ga's by 9% and Zn's by 4%. No value here is corrected for that. In five defects' cells with the usual potentials, a cutoff of 600 eV or four k-points moved an element's in r²SCAN by under 1% on average. No larger cell was tried, and no second code has repeated a film.", "lab_check": "Against seven measured couplings of Zn, Ga and O in crystalline oxides and hydroxides, r²SCAN's median miss was 20%, which misses our bar of 15%, LAK's 20% and HSE06's 18%. r²SCAN's were 20 to 26% too small at three Ga, 43% at the one Zn, and up to 17% too large at three O. With semicore potentials, which we tried afterwards, its median miss was 18%. We found none at In or H, or in a film.", "series": "Quadrupole couplings: added H atoms in amorphous In–Ga–Zn oxide (In:Ga:Zn = 2:1:1)", "cell": {"name": "cell 1, site 74", "atoms_with_no_defect": "In36 Ga18 Zn18 O99", "side_Å": 13.07, "film's_density_g/cm³": 6.1}, "charge": "−1", "hydrogen_is": "a hydroxyl", "atoms_within_4_Å_of_the_defect_or_described_below,_by_their_numbers_in_this_cell,_xyz_in_Å": "H 171: 0.00 0.00 0.00; O 167: -0.81 -0.53 -0.19; O 118: 1.35 0.68 0.92; Zn 69: -2.33 0.64 -0.36; O 117: 0.84 0.35 -2.29; O 73: 1.32 -2.06 -0.33; Zn 64: 0.08 0.48 2.43; In 12: -0.02 -1.54 -2.07; In 30: -0.87 -2.50 1.05; O 74: -1.47 2.37 -0.75; O 83: -0.04 -1.41 2.61; In 11: 2.73 -0.95 0.78; Ga 53: 1.93 2.40 0.96; O 149: -1.48 1.60 2.43; In 14: -0.11 2.32 -2.48; Zn 58: -1.38 3.07 1.06; O 143: 0.52 3.55 1.19; O 146: -1.99 -1.67 -2.86; O 84: -3.21 0.88 -2.15; O 90: -3.81 0.86 0.84; In 21: -3.55 -2.15 -0.19", "about_this_form": ["Its H is bonded as at charge +1, and metals nearby trap the two further electrons. Except in Ga-rich films with no In, such forms nearly always lie over their site's form at +1 in HSE06, even with the Fermi level at the conduction edge."], "nuclei": [{"nucleus": "²H of atom 171", "is": "a hydroxyl's H", "neighbours_(and_how_many_O_each_metal_has)": "nearest O at 0.991 and 1.77 Å; its O has Zn at 1.92 Å (4 O), In at 2.28 Å (6 O), In at 2.33 Å (5 O)", "C_Q_MHz": {"r²SCAN": 0.215, "LAK": 0.213, "HSE06": 0.217}, "η": {"r²SCAN": 0.04, "LAK": 0.04, "HSE06": 0.04}}, {"nucleus": "¹⁷O of atom 167", "is": "a hydroxyl's O", "neighbours_(and_how_many_O_each_metal_has)": "Zn at 1.92 Å (4 O), In at 2.28 Å (6 O), In at 2.33 Å (5 O); H at 0.991 Å", "from_the_defect_Å": 0.99, "in_the_perfect_film": "Zn at 2.00 Å (4 O), In at 2.10 Å (4 O), In at 2.15 Å (5 O), In at 2.40 Å (6 O)", "moved_from_there_Å": 1.22, "in_the_perfect_film_in_r²SCAN": {"C_Q_MHz": 3.84, "η": 0.26}, "C_Q_MHz": {"r²SCAN": -4.15, "LAK": -4.48, "HSE06": -4.15}, "η": {"r²SCAN": 0.78, "LAK": 0.68, "HSE06": 0.8}}, {"nucleus": "¹¹⁵In of atom 21", "is": "a metal with a share of the trapped electrons", "neighbours": "O at 2.07, 2.17 and 2.18 Å; nearest metal In at 2.97 Å", "from_the_defect_Å": 4.15, "in_the_perfect_film": "O at 2.01, 2.07, 2.10 and 2.13 Å; nearest metal Zn at 2.94 Å", "moved_from_there_Å": 0.29, "s_electrons_gained_in_r²SCAN": 0.16, "in_the_perfect_film_in_r²SCAN": {"C_Q_MHz": 207, "η": 0.29}, "C_Q_MHz": {"r²SCAN": 292, "LAK": 298, "HSE06": 313}, "η": {"r²SCAN": 0.81, "LAK": 0.89, "HSE06": 0.85}}], "other_atoms_within_4_Å": {"columns": "the atom (and its neighbours), its distance from the defect in Å, C_Q in MHz in the perfect film in r²SCAN, the same here in r²SCAN, LAK and HSE06, and η here in r²SCAN", "rows": ["O 118 (InGaZn) 1.77 4.45 3.59 3.37 3.74 0.75", "Zn 69 (4 O) 2.44 -21.6 18.4 18.7 18.7 0.61", "O 117 (In2Ga) 2.46 5.16 4.44 4.12 4.68 0.33", "O 73 (In3Ga) 2.47 2.40 3.27 3.06 3.46 0.75", "Zn 64 (4 O) 2.48 13.7 -15.5 -15.6 -16.0 0.98", "In 12 (6 O) 2.59 262 176 175 184 0.90", "In 30 (5 O) 2.85 172 117 124 126 0.46", "O 74 (In2Zn2) 2.89 2.22 -2.74 -2.62 -2.83 0.33", "O 83 (In2Zn) 2.97 4.77 4.94 4.54 5.21 0.59", "In 11 (5 O) 2.99 43 -119 -118 -124 0.54", "Ga 53 (4 O) 3.23 18.9 18.2 18.3 19.1 0.19", "O 149 (Ga2Zn2) 3.26 1.77 1.99 1.87 2.07 0.61", "In 14 (6 O) 3.40 -139 -154 -152 -162 0.85", "Zn 58 (4 O) 3.53 -15.5 -13.4 -13.7 -14.0 0.09", "O 143 (Ga2Zn) 3.78 3.79 3.90 3.64 4.07 0.86", "O 146 (In3) 3.86 4.32 4.53 4.30 4.78 0.41", "O 84 (In2GaZn) 3.96 1.17 1.58 1.49 1.64 0.34", "O 90 (InGaZn) 4.00 3.78 4.73 4.43 4.91 0.58"]}, "run_times": ["r²SCAN ground state, with core levels and field gradients, in VASP, 2 runs (171 to 172 atoms): 444 to 657 s each on 16 vCPUs (AMD EPYC).", "LAK ground state, with core levels and field gradients, in VASP (172 atoms): 898 s on 16 vCPUs (Intel Xeon).", "HSE06 ground state, with core levels and field gradients, in VASP (172 atoms): 2,927 s on 16 vCPUs (Intel Xeon)."]}